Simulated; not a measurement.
{"film": "amorphous Ga–Zn oxide (Ga:Zn = 5:1)", "defect": "one N in place of an O", "series": "N atoms in place of O in amorphous Ga–Zn oxide (Ga:Zn = 5:1), from site to site", "method": "Plane-wave PAW DFT in our DFT code, at the one k-point (¼, ¼, ¼) and at the film's own fixed lattice. r²SCAN found the structures, with the middle of a smooth cutoff at 330 eV in the searches and then at 540 eV. HSE06, DD-PBE0 and HISS are single points at those structures, at 510 eV. DD-PBE0 has 1/ε∞ = 0.309 of exact exchange, by the film's calculated ε∞, and HISS is a double range-separated hybrid. An even number of electrons was relaxed without spin, and then tested for a lower magnetic state in r²SCAN, but not in the hybrids. \"HSE06, relaxed\" is no single point, but has each structure converged again in HSE06. At each charge DFT relaxed starting structures about the site. Where a first round of those gave a form of the wanted sort, with an even number of electrons, a learned potential proposed more. The lowest form of that sort was taken, which needn't be the lowest in the cell. Where hops were searched, it then settled, step by step, into any lower minimum that it reaches with its charge kept, either over less than 0.2 eV or, if that minimum is no hop away, by a way no higher than its lowest hop. The film wasn't annealed about it. At −1 it's the ion N³⁻ at the chosen O's site, or within 2.5 Å of it. At 0 that N has one hole, and at +1 it's bonded to a neighbouring O, wherever the two then lie. A lone N with two holes, or one that is bonded to several O, wasn't searched. A single hole counts as trapped if two atoms have at least 0.45 of its spin in r²SCAN, by Hirshfeld's moments. r²SCAN tends to spread a hole, and to distort the film too little about it. It may find none where a hybrid would, and the hybrids' single points may bind one too weakly. That, or a missed form, would make the correlation energy U too low. A formation energy has the Fermi level at the same method's conduction edge, counts N from ½N₂ and O from ½O₂ at rest, and has Kumagai and Oba's correction for a charge's images. A level (q/q′) is the Fermi level at which those charges' lowest forms tie. Unless they say otherwise, levels are counted from the same method's conduction edge in the perfect cell, with its atoms at rest, so a positive one is in the band. The valence edge is that cell's highest filled level, and a level under it means that the holes would rather be in the band. Two charges' forms may lie at different places, and what is calculated from both then includes the energy of that move. The edges are from a 2×2×2 mesh through Γ. Electrons that spread over more than a quarter of the atoms are the band's, and give no value. Atoms' charges and spins, lengths and harmonic wavenumbers are r²SCAN's, the last with all but the defect's own atoms held. A free energy adds the ideal gases, those atoms' modes and an O₂'s spin states, less the chosen O's three modes for each O of the film that those atoms include or replace, and no other change in the film's vibrations or edges. To see whether the glass itself had relaxed, each of r²SCAN's forms was undone and relaxed, which can miss a gain. A form one hop away wasn't, and may include one. It's the end of a hop that was recorded, and others may end lower. In, Ga and Zn count as bonded to O, F or N within 2.65, 2.35 and 2.5 Å, and to Cl within 0.35 more. Two anions are bonded within 2.1 Å, or 2.3 with Cl. A metal's count of O leaves out an added O₂. Its bond to O is broken or made if it passes that length by 0.15 Å on both sides. Coordinates are in Å from the middle of the defect's anions, or from the O that has most of a lone hole, as are a form's distances to the chosen site and to other forms. The film's change leaves out any atom that is added or taken out, with its bonds.", "film's_making": "The film is modelled by 8 cubic, periodic and stoichiometric cells of 174 atoms, with no surface and no hydrogen of their own. A learned potential cooled each from a melt, at 10 K/ps from 1,900 to 700 K, at no pressure. r²SCAN relaxed the cells to zero pressure, though a cube keeps a shear stress of about 1 GPa, and aged them: it put a vacancy (neutral, and +2) or a proton at each O, or a hydride beside each metal atom, relaxed, undid that and relaxed again, and kept any form that was over 0.04 eV lower with no O–O or metal–metal bond. A wider search can still find lower ones. A sputtered or ALD film isn't made so, and its structure may differ.", "known_errors": "At 30 sites of ten such defects in three compositions, r²SCAN's search was repeated with up to twice the starts and other random shakes. Of their 55 forms, 51 kept their energy within 0.05 eV. The other four differed by 0.3 to 0.5 eV (20 to 35% of r²SCAN's mean gap), two each way, so a search can miss a lower form. In cells four times as large, relaxed again in r²SCAN at the lower cutoff and with no new search, 55 formation energies moved by 0.13 eV, and 39 levels by 0.12 (root mean squares; both about 9% of that gap). Those of charged added O, of two holes and of two trapped electrons moved by up to 0.5. At the same structures, 16 r²SCAN levels differed in VASP by 0.04 eV, and 47 formation energies by 0.08 (root mean squares; 3 and 6% of that gap). From each method's conduction edge, 27 two-electron levels of added O, and of N, F or Cl in an O's place, lay on average 0.60 eV higher in r²SCAN than in the RPA with G₀W₀'s edge, and 0.42 higher in HSE06 (20 and 14% of G₀W₀'s gap). DD-PBE0's and HISS's differed from the RPA's by 2 and 4% of it (root mean squares).", "lab_check": "No energy or level of this defect in an amorphous film was compared with a measurement, so those and their trends with composition are unchecked. In crystals, the enthalpies of making Zn₃N₂, GaN and InN from their metals' oxides and N₂, with O₂ given off, were compared with measured ones, at 298 K and with r²SCAN's harmonic modes. HSE06's were 8% too low (0.39 eV for each N; a root mean square), which misses our bar of 0.2 eV, DD-PBE0's 8%, r²SCAN's 6% and HISS's 3%. HSE06's changes between metals were off by 22% of the measured changes, within our bar of 50%. In crystalline ZnO, the (0/−1) level's depth under the conduction edge was compared with a measured optical threshold. HSE06's was 45% too shallow (0.95 eV), which misses our bar of 0.3 eV, r²SCAN's 72%, DD-PBE0's 30% and HISS's 27%, though a threshold can overstate a level's depth. There HSE06 puts most of the neutral form's hole on N, as is observed. The level's change between oxides is unchecked. HSE06's gap of amorphous InGaZnO₄ is 21% under measured ones, and DD-PBE0's and HISS's are 8 to 9% over.", "cell": {"atoms": "Ga60 Zn12 O102", "side_Å": 12.8, "film's_density_g/cm³": 5.2}, "site": "cell 8, site 161 (Ga2Zn), an O that was chosen at random, apart from its cell's others", "that_O_in_the_perfect_film": {"its_metals_(and_how_many_O_each_has)": "Ga at 1.84 Å (4 O), Ga at 1.86 Å (4 O), Zn at 2.03 Å (4 O)", "Bader_charge_e": -1.32, "electron's_potential_energy_over_the_mean_at_O_eV": 0.01, "atoms_within_3.5_Å_of_it_xyz": "O 0.00 0.00 0.00; Ga 0.74 1.33 1.04; Ga 1.15 -1.46 0.16; Zn -1.77 -0.39 -0.92; O 0.47 0.65 2.77; O -0.26 2.81 0.65; O 1.02 -2.31 -1.46; O -1.75 -2.32 -0.41; Ga -0.08 -1.18 2.76; O 0.80 -2.36 1.69; O 2.86 -0.93 0.40; O 2.42 1.78 0.44; O -1.24 0.23 -2.78; O -1.79 -1.44 2.19; Ga 0.31 1.15 -3.08; O 1.85 0.18 -2.84"}, "cell's_gap_eV": {"r²SCAN": 2.38, "HSE06": 3.63, "DD-PBE0": 4.95, "HISS": 4.63, "HSE06, relaxed": 3.66}, "calculated_static_permittivity_in_the_correction": 11.0, "charges": [{"charge": "+1", "starting_structures": "42, of which 1 shared their charge with a band, or had no bond to hold it", "it_is": "N bonded to an O", "bonds": ["O–N at 1.507 Å"], "its_anions": [{"atom": "O", "its_metals_(and_how_many_O_each_has)": "Ga at 1.93 Å (5 O), Ga at 1.95 Å (5 O)", "Bader_charge_e": -0.91}, {"atom": "N", "its_metals_(and_how_many_O_each_has)": "Ga at 1.92 Å (3 O), Zn at 2.01 Å (3 O), Ga at 2.15 Å (4 O)", "Bader_charge_e": -0.89}], "from_the_chosen_site_Å": 1.12, "film's_change": {"furthest_move": "O by 1.50 Å", "move_over_0.5_Å": "9 O and 5 Ga", "bonds_broken": "5 Ga–O", "bonds_made": "3 Ga–O and 1 Zn–O"}, "atoms_within_3.5_Å_xyz": "O 0.09 0.57 0.49; N -0.09 -0.57 -0.49; Ga 0.97 -2.07 0.09; Ga 0.64 2.19 -0.40; Ga 1.67 0.27 1.58; Zn -1.96 -1.24 -0.75; Ga 0.25 -0.09 -2.55; O 2.48 -1.20 0.75; O 0.61 1.76 -2.17; O 2.65 1.26 0.07; O 0.68 -0.48 3.02; O -1.41 -0.92 -2.70; O -0.98 3.13 -0.30", "its_own_atoms'_wavenumbers_cm⁻¹": [829, 644, 524, 472, 443, 321], "highest_filled_Kohn–Sham_level,_where_it's_over_the_valence_edge_and_lies_at_the_defect,_from_the_conduction_edge_eV": {"r²SCAN": -1.8, "HSE06": -2.9, "DD-PBE0": -4.18, "HISS": -3.84, "HSE06, relaxed": -2.84}, "formation_energy_eV": {"r²SCAN": 6.18, "HSE06": 6.36, "DD-PBE0": 7.01, "HISS": 7.13, "HSE06, relaxed": 6.36}, "of_which_the_images'_correction_in_r²SCAN_eV": 0.07, "to_add_for_a_free_energy_eV": {"against": "1 bar of N₂ and 0.2 bar of O₂"}}, {"charge": "0", "starting_structures": "8, of which 1 shared their charge with a band, or had no bond to hold it and 4 trapped their charge on other atoms", "its_anions": [{"atom": "N", "its_metals_(and_how_many_O_each_has)": "Ga at 1.90 Å (3 O), Ga at 1.92 Å (3 O), Zn at 2.02 Å (3 O)", "Bader_charge_e": -1.16, "spin": 0.78}], "atoms_with_at_least_0.1_of_the_hole's_spin": [{"atom": "N", "its_metals_(and_how_many_O_each_has)": "Ga at 1.90 Å (3 O), Ga at 1.92 Å (3 O), Zn at 2.02 Å (3 O)", "Bader_charge_e": -1.16, "spin": 0.78, "is_the_defect's_own_atom": true}], "from_the_chosen_site_Å": 0.09, "film's_change": {"furthest_move": "Ga by 0.72 Å", "move_over_0.5_Å": "1 Ga and 1 O", "bonds_broken": "1 Ga–O", "bonds_made": "1 Zn–O"}, "atoms_within_3.5_Å_xyz": "N 0.00 0.00 0.00; Ga 0.82 1.37 1.04; Ga 1.26 -1.44 0.14; Zn -1.84 -0.30 -0.78; O 0.55 0.65 2.77; O -1.74 -2.32 -0.46; O -0.15 2.90 0.68; Ga 0.01 -1.19 2.74; O 1.12 -2.36 -1.45; O 0.91 -2.35 1.68; O -1.68 -1.42 2.13; O -1.32 0.25 -2.77; O 2.51 1.77 0.42; O 2.99 -0.94 0.38; Ga 0.27 1.11 -3.09; O 1.82 0.15 -2.88", "formation_energy_eV": {"r²SCAN": 4.49, "HSE06": 4.58, "DD-PBE0": 4.6, "HISS": 4.71, "HSE06, relaxed": 4.57}}, {"charge": "−1", "starting_structures": "21", "it_is": "a nitride ion", "its_anions": [{"atom": "N", "its_metals_(and_how_many_O_each_has)": "Ga at 1.89 Å (3 O), Ga at 1.91 Å (3 O), Ga at 1.98 Å (3 O), Zn at 2.05 Å (3 O)", "Bader_charge_e": -1.63}], "from_the_chosen_site_Å": 0.45, "film's_change": {"furthest_move": "Ga by 0.89 Å", "move_over_0.5_Å": "1 Ga", "bonds_broken": "1 Ga–O"}, "atoms_within_3.5_Å_xyz": "N 0.00 0.00 0.00; Ga 0.68 1.14 1.34; Ga 1.07 -1.53 0.40; Ga 0.25 0.67 -1.85; Zn -1.89 -0.62 -0.48; O -1.36 0.00 -2.39; O -0.22 2.73 1.15; O 1.02 -2.59 -1.11; O 2.42 1.57 0.85; O 1.80 -0.12 -2.49; O 0.39 0.43 3.06; O 2.84 -1.16 0.72; O -1.81 -2.58 -0.06; O 0.72 -2.48 1.93; O 0.26 2.59 -1.92; Ga -0.14 -1.40 3.09", "its_own_atoms'_wavenumbers_cm⁻¹": [696, 615, 480], "highest_filled_Kohn–Sham_level,_where_it's_over_the_valence_edge_and_lies_at_the_defect,_from_the_conduction_edge_eV": {"DD-PBE0": -4.59, "HISS": -4.24}, "formation_energy_eV": {"r²SCAN": 3.21, "HSE06": 2.91, "DD-PBE0": 2.41, "HISS": 2.68, "HSE06, relaxed": 2.89}, "of_which_the_images'_correction_in_r²SCAN_eV": 0.12, "to_add_for_a_free_energy_eV": {"against": "1 bar of N₂ and 0.2 bar of O₂"}}], "between_the_charges'_forms_in_r²SCAN_Å": {"+1 and 0": 1.1, "+1 and −1": 0.9, "0 and −1": 0.5}, "levels_from_the_conduction_edge_eV": {"(+1/−1)": {"r²SCAN": -1.48, "HSE06": -1.72, "DD-PBE0": -2.3, "HISS": -2.23, "HSE06, relaxed": -1.74}, "(+1/0)": {"r²SCAN": -1.69, "HSE06": -1.78, "DD-PBE0": -2.41, "HISS": -2.42, "HSE06, relaxed": -1.79}, "(0/−1)": {"r²SCAN": -1.28, "HSE06": -1.66, "DD-PBE0": -2.19, "HISS": -2.03, "HSE06, relaxed": -1.68}}, "those_levels_over_the_valence_edge_eV": {"(+1/−1)": {"r²SCAN": 0.9, "HSE06": 1.91, "DD-PBE0": 2.65, "HISS": 2.41, "HSE06, relaxed": 1.92}, "(+1/0)": {"r²SCAN": 0.69, "HSE06": 1.85, "DD-PBE0": 2.54, "HISS": 2.21, "HSE06, relaxed": 1.87}, "(0/−1)": {"r²SCAN": 1.11, "HSE06": 1.97, "DD-PBE0": 2.76, "HISS": 2.6, "HSE06, relaxed": 1.98}}, "correlation_energy_U,_the_second_electron's_level_less_the_first's_eV": {"r²SCAN": 0.41, "HSE06": 0.12, "DD-PBE0": 0.22, "HISS": 0.39, "HSE06, relaxed": 0.11}, "stablest_of_these_charges_at_the_conduction_edge,_before_any_hop": {"r²SCAN": "−1", "HSE06": "−1", "DD-PBE0": "−1", "HISS": "−1", "HSE06, relaxed": "−1"}, "those_methods_agree_on_it": true, "formation_energy_of_this_site's_bare_vacancy,_before_any_settling_elsewhere,_by_charge_eV": {"+2": {"r²SCAN": 5.02, "HSE06": 5.36, "DD-PBE0": 6.53, "HISS": 6.48, "HSE06, relaxed": 5.38}, "0": {"r²SCAN": 3.8, "HSE06": 3.62, "DD-PBE0": 3.71, "HISS": 3.98, "HSE06, relaxed": 3.61}}, "energy_of_filling_it_from_½N₂,_with_electrons_at_the_conduction_edge_eV": {"from charge 0 to −1": {"r²SCAN": -0.59, "HSE06": -0.7, "DD-PBE0": -1.3, "HISS": -1.3, "HSE06, relaxed": -0.72}, "from charge +2 to −1": {"r²SCAN": -1.81, "HSE06": -2.45, "DD-PBE0": -4.12, "HISS": -3.8, "HSE06, relaxed": -2.49}}, "repeats": [{"method": "Exact exchange with RPA correlation in our DFT code, on r²SCAN's orbitals, with a screening cutoff of 200 eV and at the same k-point and structures. The program warns of so coarse a mesh, but in one InGaZnO₄ cell a 2×2×2 one moved a level and two barriers of vacancies or H by under 0.01 eV (about 1% of a barrier). The gap and the edge are G₀W₀'s, on r²SCAN, with a 2×2×2 mesh and a screening cutoff of 100 eV, and the images' correction is r²SCAN's.", "cell's_gap_eV": 4.37, "level_(+1/−1)_from_the_conduction_edge_eV": -2.32}], "note_on_the_runs": "A run of rough relaxations has up to four, with the time of all and the steps of the longest.", "run_times": ["rough r²SCAN relaxations of a search, in our DFT code, 36 runs (174 atoms): 65 to 2,499 s each on 4 vCPUs (AMD EPYC, Intel Xeon).", "relaxations with a learned potential, and not DFT, 2 runs (174 atoms): 7 to 8 s each on one shared H100.", "r²SCAN relaxation and single point, in our DFT code, 6 runs (174 atoms): 141 to 593 s each on 8 vCPUs (AMD EPYC, Intel Xeon).", "single points in HSE06, DD-PBE0, HISS, with the search for lower states, in our DFT code, 4 runs (174 atoms): 38 to 108 s each on one H100.", "HSE06 relaxation and single point, in our DFT code, 4 runs (174 atoms): 23 to 45 s each on one H100.", "r²SCAN force constants by finite differences, in our DFT code, 3 runs (174 atoms): 227 to 478 s each on 8 vCPUs (AMD EPYC).", "the molecule N₂ in each method, with its modes, in our DFT code (2 atoms): 217 s on 8 vCPUs (AMD EPYC).", "the molecule O₂ in each method, in our DFT code (2 atoms): 44 s on one H200.", "single point with r²SCAN, then GW, in our DFT code (174 atoms): 39 s on one H100.", "single point with r²SCAN, then the RPA, in our DFT code, 2 runs (174 atoms): 85 to 90 s each on one H100.", "single points in r²SCAN, HSE06, DD-PBE0, HISS, with the search for lower states, in our DFT code (174 atoms): 127 s on one H100.", "single points in HSE06, with the search for lower states, in our DFT code (174 atoms): 49 s on one H100."]}